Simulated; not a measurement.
{"material": "amorphous HfO₂", "defect": "Sn in place of Hf", "method": "These results are calculated by density functional theory, in the hybrid HSE06 unless a key names another functional. The film is modelled by 6 periodic cells, with no surface, which were chosen from 12 for a low energy and a wide gap. First the learned potential PET-MAD-S 1.6 quenched them from the melt at about 70 K/ps, with springs to keep hot anions from pairing. r²SCAN then aged each by keeping whichever of over 100 local disturbances lowered it, and r²SCAN+rVV10 relaxed it to zero stress. Plain r²SCAN then relaxed its atoms once more. Each site is a random Hf atom of a cell. The film only relaxes about the defect, and isn't melted or annealed with it, so an impurity that was there during growth may be bonded otherwise. Our plane-wave PAW DFT code relaxed each charge at fixed volume and spin, first in r²SCAN (500 eV) from distorted starts and from the neighbouring charges' structures, and then in HSE06 (450 eV) from the best of those, at Γ. Spin–orbit coupling and zero-point motion are left out. Charged cells have Kumagai and Oba's correction, and vertical levels that of Gake et al., both in our own code, with the film's dielectric constants from perturbation theory in r²SCAN, at Γ in one to three of its cells.", "known_error": "In our tests, mostly on vacancies, H and main-group guests in oxides and nitrides, a site's thermodynamic level in HSE06 moved by 0.05 eV in VASP at the same structures (root mean square), by 0.2 in a cell four times as large, and by 0.2 with 60% more starts, which moved a mean of six sites by 0.1. Most hardly moved, and a few by 1 eV or more. Those starts moved HSE06's vertical levels by 0.4 eV, and formation energies in both HSE06 and r²SCAN by 0.2, apart from two sites in Si₃N₄. Where we compared them, HSE06's gaps of such cells lay from about 1.5 eV under measured ones (SiO₂ and AlN) to about 1 over (Nb₂O₅), so whether a level near an edge is in a real film's gap isn't settled.", "check_against_measurements": "In HSE06, eleven vertical levels in amorphous oxides were 0.9 eV from measured absorption, photoemission and detrapping energies (root mean square), which misses our bar of 0.6, though an absorption also has the attraction that these leave out. The error in a change was 1.2 eV, against 2.1 for predicting none. HSE06's thermodynamic levels in two silicate glasses failed against redox potentials in melts: under 80% of pairs were in order, and changes were worse than predicting none. A melt compensates each charge and these cells don't, and the errors follow the defect's charge, by about 1 eV for each unit.", "definitions": "A level is the Fermi level at which two relaxed charges are equal in energy, whatever barrier lies between them. A vertical level keeps the atoms of its first charge, and has no attraction between electron and hole. Each method's edges are its own highest filled and lowest empty levels of the same cell with nothing added. They can be tail states, and they and the film's own traps can lie on the miscoordinated atoms that a fast quench leaves. U is the level at which a charge gains an electron less that at which it loses one. It is given only at sites where every carrier is on or beside the defect, and the spin on the Sn changes in both steps with no bond between anions made or broken, so its mean needn't be the difference of the mean levels. A carrier counts as spread if under about half of it lies in a sphere of 15 atoms' volume. So small a cell can't hold a shallow, hydrogen-like state. A state with no unpaired electron is spin-restricted. Each method has its own state of each charge, which is the lowest that it found, except that one with a spread carrier has to be 0.7 eV lower to count, and one with a carrier trapped elsewhere 0.5 eV. Charges that weren't tried can be lower, as the film itself can trap further carriers. A bond is any contact within 0.45 Å of the covalent radii's sum that no third atom bridges at over 80°. Formation energies have the Fermi level at the method's own valence edge, and exchange atoms with grey Sn and hcp Hf. They leave out what the glass itself gained, where undoing the defect shows a gain. If the Sn held all the change, its formal valence would be the charge plus 4. An atom's spin or share is that in its Voronoi cell.", "charges_tried": ["+1", "0", "−1", "−2"], "site": "6 of 6", "place_angstrom": [4.22, 4.71, 1.27], "bonds_of_the_Hf_that_was_there_in_r2scan": "O at 1.97, O at 2.07, O at 2.07, O at 2.10, O at 2.14, O at 2.33 Å", "the_host_cells_atoms_by_number_of_bonds_in_r2scan": {"Hf": {"5": 1, "6": 12, "7": 19, "8": 4}, "O": {"2": 3, "3": 42, "4": 25, "5": 2}}, "structure_before_relaxing_made_from_the_r2scan_host": {"lattice_angstrom": [[11.318, 0.218, -0.187], [0.216, 10.967, -0.018], [-0.187, -0.018, 10.689]], "positions_angstrom": {"Hf1": [10.1, 7.27, 6.88], "Hf2": [10.08, 7.34, -0.16], "Hf3": [3.18, 8.56, 7.41], "Hf4": [4.3, 5.72, 5.97], "Hf5": [0.74, 1.91, 9.26], "Hf6": [3.31, 7.65, 10.53], "Hf7": [9.92, 6.94, 3.65], "Hf8": [4.31, 1.42, 3.61], "Hf9": [8.03, 4.73, 6.18], "Hf10": [7.99, 10.23, 10.1], "Hf11": [1.18, 5.61, 9.34], "Hf12": [7.8, 1.91, 4.42], "Hf13": [5.63, 3.45, 8.88], "Hf14": [8.94, 9.8, 5.06], "Hf15": [10.22, 3.78, 3.94], "Hf16": [-0.33, 9.79, 8.67], "Hf17": [8.78, 4.35, 9.51], "Hf18": [6.71, 10.39, 2.45], "Hf19": [6.57, 7.14, 8.35], "Hf20": [2.04, 3.28, 3.38], "Hf21": [1.45, 6.5, 2.17], "Hf22": [1.15, 5.49, 5.66], "Hf23": [7.9, 4.55, 2.11], "Hf24": [3.75, 8.6, 3.21], "Hf25": [6.62, 7.55, 4.53], "Hf26": [10.22, 2.08, 1.03], "Hf27": [1.9, 0.21, 1.03], "Hf28": [3.78, 1.9, 6.77], "Hf29": [4.54, -0.04, 9.56], "Hf30": [0.54, 1.5, 5.99], "Hf31": [6.94, 7.34, 1.05], "Hf32": [6.18, 10.42, 6.59], "Hf33": [1.08, 9.06, 5.13], "Hf34": [10.05, 9.96, 1.89], "Hf35": [8.76, 1.84, 7.6], "O36": [9.69, 5.17, 2.56], "O37": [3.11, 9.21, 5.15], "O38": [9.78, 5.43, 5.28], "O39": [1.72, 8.12, 3.36], "O40": [7.88, 0.41, 6.14], "O41": [3.01, 9.28, 1.21], "O42": [3.91, 9.16, 9.28], "O43": [-0.02, 0.03, 1.91], "O44": [1.46, 3.71, 9.03], "O45": [4.67, 6.93, 7.61], "O46": [5.22, 1.12, 5.49], "O47": [6.82, 5.11, 8.75], "O48": [8.09, 9.11, 1.48], "O49": [5.84, 8.35, 2.53], "O50": [0.67, 3.43, 5.29], "O51": [7.43, 2.56, 8.99], "O52": [6.85, 9.63, 4.55], "O53": [2.89, 4.73, 4.82], "O54": [10.83, 1.2, 7.48], "O55": [6.56, 8.44, 6.69], "O56": [8.64, 3.49, 0.59], "O57": [6.64, 10.46, 8.54], "O58": [4.18, 3.32, 2.84], "O59": [8.41, 6.46, 7.53], "O60": [6.31, 1.42, 3.07], "O61": [10.65, 7.96, 8.67], "O62": [4.65, 7.15, 4.48], "O63": [10.56, 7.67, 1.81], "O64": [8.84, 0.55, 0.82], "O65": [4.28, 10.51, 7.26], "O66": [7.81, 4.04, 4.18], "O67": [8.43, 6.07, 0.42], "O68": [6.09, 5.48, 1.71], "O69": [6.28, 10.68, 0.41], "O70": [13.85, 1.58, 2.38], "O71": [8.97, 2.56, 2.78], "O72": [8.68, 7.77, 5.19], "O73": [9.27, 3.87, 7.57], "O74": [4.69, 10.48, 3.01], "O75": [0.48, 5.53, 3.71], "O76": [0.31, 5.68, 7.47], "O77": [3.1, 5.57, 10.33], "O78": [8.67, 10.98, 3.39], "O79": [-0.68, 5.29, -0.74], "O80": [1.95, 1.55, 7.47], "O81": [4.43, 3.86, 7.11], "O82": [10.03, 2.55, 9.59], "O83": [2.17, 4.61, 1.87], "O84": [4.95, 3.51, 10.67], "O85": [4.87, 1.65, 8.45], "O86": [10.4, 9.15, 3.78], "O87": [9.76, 2.22, 5.3], "O88": [2.78, 1.97, 4.98], "O89": [3.51, 6.84, 1.9], "O90": [2.57, 6.8, 6.28], "O91": [0.65, 10.94, 4.84], "O92": [10.21, 9.42, -0.15], "O93": [1.0, 6.91, 0.3], "O94": [5.38, 7.29, 10.3], "O95": [8.98, 0.03, 8.69], "O96": [7.32, 2.83, 6.29], "O97": [11.37, 7.46, 5.24], "O98": [12.01, 2.19, 11.05], "O99": [2.2, 7.41, 8.86], "O100": [10.13, 9.39, 6.61], "O101": [0.15, 2.76, 2.81], "O102": [7.8, 8.15, 9.74], "O103": [3.03, 0.9, 10.38], "O104": [7.86, 6.76, 3.06], "O105": [1.33, 9.34, 7.2], "O106": [0.72, -0.22, 9.83], "O107": [6.39, 5.84, 5.77], "Sn108": [4.22, 4.71, 1.27]}}, "gap_in_hse06_ev": 5.61, "gap_in_r2scan_ev": 4.49, "levels": [{"charges": "+1/0", "above_valence_edge_in_hse06_ev": 0.84, "below_conduction_edge_in_hse06_ev": 4.77, "above_valence_edge_in_r2scan_ev": 0.16, "notes_on_hse06": ["Here the spin changes on the atoms beside the Sn, and hardly on the Sn itself."]}, {"charges": "0/−1", "above_valence_edge_in_hse06_ev": 4.21, "below_conduction_edge_in_hse06_ev": 1.4, "above_valence_edge_in_r2scan_ev": 3.4}, {"charges": "−1/−2", "above_valence_edge_in_hse06_ev": 3.21, "below_conduction_edge_in_hse06_ev": 2.4, "above_valence_edge_in_r2scan_ev": 2.41}, {"charges": "0/−2", "above_valence_edge_in_hse06_ev": 3.71, "below_conduction_edge_in_hse06_ev": 1.9, "above_valence_edge_in_r2scan_ev": 2.9}], "vertical_levels": [{"from_charge": "+1", "to_charge": "0", "above_valence_edge_in_hse06_ev": 2.56, "below_conduction_edge_in_hse06_ev": 3.05}, {"from_charge": "0", "to_charge": "−1", "above_valence_edge_in_hse06_ev": 5.54, "below_conduction_edge_in_hse06_ev": 0.07}, {"from_charge": "−1", "to_charge": "0", "above_valence_edge_in_hse06_ev": 2.56, "below_conduction_edge_in_hse06_ev": 3.05}, {"from_charge": "−1", "to_charge": "−2", "above_valence_edge_in_hse06_ev": 4.92, "below_conduction_edge_in_hse06_ev": 0.69}, {"from_charge": "−2", "to_charge": "−1", "above_valence_edge_in_hse06_ev": 1.04, "below_conduction_edge_in_hse06_ev": 4.57}], "u_by_charge_in_hse06_ev": {"−1": -1.01}, "gained_by_the_glass_itself_in_hse06_ev": 0.12, "gained_by_the_glass_itself_in_r2scan_ev": 0.16, "states_in_hse06": [{"charge": "+1", "unpaired_electrons": 1, "carriers": "on or beside the defect", "lowest_of_the_charges_tried_at_fermi_levels": "below 0.84 eV", "formation_energy_in_r2scan_ev": 6.0, "correction_included_in_hse06_ev": 0.0, "bonds_of_the_added_Sn": "O at 1.97, O at 1.97, O at 2.02, O at 2.04, O at 2.19 Å", "atoms_with_most_spin": [{"atom": "O77", "spin": 0.65, "from_the_added_atom_angstrom": 2.0, "bonds": "Sn at 2.04, Hf at 2.20, Hf at 2.26 Å"}, {"atom": "O83", "spin": 0.3, "from_the_added_atom_angstrom": 2.7, "bonds": "Hf at 2.02, Hf at 2.17, Hf at 2.46 Å"}], "other_minima": [{"uncorrected_energy_over_this_in_hse06_ev": 0.49, "unpaired_electrons": 1}], "unpaired_electrons_tried_in_either_method": [1], "starts": {"HSE06": 3, "r²SCAN": 12}, "largest_force_ev_per_angstrom": 0.019, "relaxed_positions_of_atoms_that_moved_over_0.15_angstrom": {"Hf2": [10.29, 7.34, -0.09], "Hf4": [4.4, 5.76, 6.18], "Hf5": [0.92, 1.81, 9.22], "Hf8": [4.11, 1.48, 3.68], "Hf11": [1.22, 5.48, 9.39], "Hf13": [5.81, 3.36, 9.02], "Hf15": [10.22, 3.69, 4.08], "Hf17": [8.93, 4.33, 9.36], "Hf18": [6.54, 10.46, 2.46], "Hf19": [6.72, 7.11, 8.23], "Hf20": [1.76, 3.12, 2.22], "Hf22": [1.31, 5.26, 5.69], "Hf23": [8.08, 4.64, 2.1], "Hf27": [1.81, 0.0, 0.96], "Hf28": [3.69, 2.45, 6.71], "Hf29": [4.41, 0.0, 9.43], "Hf30": [0.71, 1.41, 5.9], "Hf34": [9.89, 10.06, 1.89], "O36": [9.88, 5.18, 2.69], "O42": [3.64, 9.2, 9.43], "O44": [1.59, 3.63, 8.93], "O45": [4.77, 7.05, 7.69], "O46": [5.02, 1.31, 5.62], "O47": [6.98, 5.07, 8.85], "O48": [7.94, 9.24, 1.48], "O50": [0.44, 3.38, 5.6], "O51": [7.59, 2.48, 8.96], "O53": [3.07, 4.26, 5.73], "O55": [6.7, 8.56, 6.74], "O56": [8.8, 3.65, 0.52], "O57": [6.57, 10.74, 8.53], "O58": [3.8, 3.5, 2.72], "O59": [8.58, 6.39, 7.59], "O60": [6.13, 1.48, 3.15], "O63": [10.76, 7.47, 1.89], "O65": [4.33, 10.24, 7.37], "O67": [8.56, 6.3, 0.52], "O68": [6.23, 5.51, 1.86], "O69": [6.11, 10.75, 0.39], "O70": [13.91, 1.46, 2.16], "O71": [8.84, 2.65, 2.7], "O73": [9.38, 3.8, 7.47], "O74": [4.59, 10.5, 3.22], "O75": [1.18, 5.02, 3.58], "O77": [3.17, 5.4, 10.42], "O81": [4.84, 4.11, 7.4], "O83": [1.79, 4.72, 1.0], "O84": [5.19, 3.52, 10.84], "O85": [4.65, 1.78, 8.42], "O86": [10.25, 9.1, 3.68], "O87": [9.68, 2.06, 5.22], "O88": [2.59, 1.8, 4.97], "O89": [3.49, 6.67, 1.98], "O91": [0.59, 10.79, 4.8], "O92": [9.98, 9.34, -0.03], "O93": [1.16, 7.09, 0.26], "O94": [5.15, 7.13, 10.57], "O97": [11.44, 7.26, 5.07], "O98": [12.07, 2.32, 11.12], "O99": [2.36, 7.13, 8.84], "O100": [10.3, 9.34, 6.42], "O101": [0.0, 2.56, 2.89], "O102": [7.39, 8.27, 9.72], "O103": [2.76, 0.89, 10.2], "O106": [0.54, -0.26, 9.9], "O107": [6.5, 5.98, 5.95], "Sn108": [4.47, 4.82, 1.34]}}, {"charge": "0", "unpaired_electrons": 0, "lowest_of_the_charges_tried_at_fermi_levels": "above 0.84 eV and below 3.71 eV", "formation_energy_in_r2scan_ev": 6.15, "bonds_of_the_added_Sn": "O at 1.98, O at 1.98, O at 1.99, O at 2.03, O at 2.26 Å", "other_minima": [{"uncorrected_energy_over_this_in_hse06_ev": 0.17, "unpaired_electrons": 0}], "unpaired_electrons_tried_in_either_method": [0], "starts": {"HSE06": 2, "r²SCAN": 12}, "largest_force_ev_per_angstrom": 0.024, "relaxed_positions_of_atoms_that_moved_over_0.15_angstrom": {"Hf2": [10.25, 7.36, -0.12], "Hf4": [4.39, 5.77, 6.18], "Hf5": [0.93, 1.83, 9.23], "Hf8": [4.11, 1.48, 3.64], "Hf11": [1.31, 5.48, 9.49], "Hf13": [5.82, 3.35, 9.01], "Hf15": [10.2, 3.68, 4.08], "Hf17": [8.95, 4.35, 9.38], "Hf18": [6.55, 10.45, 2.45], "Hf20": [1.73, 3.16, 2.23], "Hf22": [1.29, 5.26, 5.72], "Hf23": [8.04, 4.63, 2.1], "Hf27": [1.83, 0.0, 0.95], "Hf28": [3.72, 2.44, 6.68], "Hf29": [4.43, 0.0, 9.44], "Hf30": [0.74, 1.41, 5.9], "Hf34": [9.93, 10.06, 1.9], "Hf35": [8.87, 1.79, 7.5], "O36": [9.85, 5.16, 2.7], "O42": [3.66, 9.23, 9.39], "O44": [1.63, 3.63, 8.97], "O45": [4.75, 7.05, 7.68], "O46": [5.06, 1.32, 5.57], "O47": [6.97, 5.09, 8.9], "O48": [7.98, 9.22, 1.49], "O50": [0.43, 3.37, 5.61], "O51": [7.6, 2.47, 8.96], "O53": [3.05, 4.26, 5.76], "O55": [6.68, 8.54, 6.76], "O56": [8.8, 3.64, 0.53], "O57": [6.59, 10.67, 8.54], "O58": [3.78, 3.53, 2.66], "O59": [8.54, 6.39, 7.59], "O60": [6.13, 1.48, 3.11], "O63": [10.72, 7.47, 1.89], "O65": [4.32, 10.27, 7.33], "O67": [8.57, 6.25, 0.55], "O70": [13.9, 1.46, 2.15], "O71": [8.83, 2.65, 2.72], "O74": [4.6, 10.5, 3.2], "O75": [1.15, 5.04, 3.62], "O77": [3.34, 5.54, 10.28], "O81": [4.86, 4.1, 7.36], "O83": [1.61, 4.71, 1.03], "O84": [5.18, 3.39, 10.83], "O85": [4.7, 1.76, 8.37], "O86": [10.26, 9.09, 3.7], "O87": [9.65, 2.07, 5.24], "O88": [2.61, 1.8, 4.97], "O89": [3.48, 6.7, 1.93], "O91": [0.57, 10.8, 4.8], "O92": [10.06, 9.39, -0.02], "O93": [1.13, 7.12, 0.25], "O97": [11.42, 7.26, 5.09], "O98": [12.07, 2.3, 11.13], "O99": [2.3, 7.22, 8.84], "O100": [10.28, 9.33, 6.43], "O101": [-0.02, 2.54, 2.9], "O102": [7.66, 8.24, 9.71], "O103": [2.79, 0.9, 10.2], "O106": [0.57, -0.24, 9.89], "O107": [6.47, 5.97, 5.92], "Sn108": [4.41, 4.78, 1.19]}}, {"charge": "−1", "unpaired_electrons": 1, "carriers": "on or beside the defect", "formation_energy_in_r2scan_ev": 9.55, "correction_included_in_hse06_ev": 0.16, "bonds_of_the_added_Sn": "O at 1.99, O at 2.05, O at 2.06, O at 2.34 Å", "atoms_with_most_spin": [{"atom": "Sn108", "spin": 0.39}, {"atom": "O58", "spin": 0.19, "from_the_added_atom_angstrom": 2.3, "bonds": "Hf at 2.06, Hf at 2.10, Sn at 2.34 Å"}, {"atom": "O77", "spin": 0.12, "from_the_added_atom_angstrom": 2.1, "bonds": "Sn at 2.06, Hf at 2.08, Hf at 2.16 Å"}], "unpaired_electrons_tried_in_either_method": [1], "starts": {"HSE06": 1, "r²SCAN": 18}, "largest_force_ev_per_angstrom": 0.038, "relaxed_positions_of_atoms_that_moved_over_0.15_angstrom": {"Hf4": [4.38, 5.75, 6.16], "Hf5": [0.94, 1.84, 9.26], "Hf8": [4.08, 1.44, 3.69], "Hf11": [1.31, 5.51, 9.49], "Hf13": [5.9, 3.3, 8.93], "Hf15": [10.2, 3.67, 4.08], "Hf17": [8.98, 4.31, 9.39], "Hf18": [6.55, 10.43, 2.45], "Hf20": [1.79, 3.21, 2.26], "Hf22": [1.28, 5.25, 5.72], "Hf23": [8.05, 4.62, 2.09], "Hf27": [1.84, 0.02, 0.97], "Hf28": [3.72, 2.41, 6.7], "Hf30": [0.75, 1.4, 5.93], "Hf35": [8.89, 1.77, 7.46], "O36": [9.87, 5.16, 2.7], "O42": [3.7, 9.22, 9.36], "O44": [1.62, 3.65, 8.99], "O46": [5.08, 1.3, 5.6], "O47": [7.01, 5.06, 8.85], "O50": [0.44, 3.35, 5.6], "O51": [7.66, 2.42, 8.95], "O53": [3.02, 4.24, 5.81], "O56": [8.81, 3.62, 0.54], "O57": [6.59, 10.62, 8.54], "O58": [3.77, 3.35, 2.98], "O60": [6.13, 1.43, 3.13], "O63": [10.67, 7.53, 1.86], "O65": [4.32, 10.26, 7.31], "O67": [8.57, 6.22, 0.55], "O68": [6.22, 5.47, 1.64], "O70": [13.85, 1.42, 2.22], "O73": [9.38, 3.8, 7.48], "O74": [4.62, 10.45, 3.17], "O75": [1.2, 5.08, 3.63], "O77": [3.34, 5.57, 10.23], "O81": [4.89, 4.08, 7.33], "O82": [10.21, 2.55, 9.6], "O83": [1.51, 4.74, 1.03], "O84": [5.31, 3.29, 10.75], "O85": [4.73, 1.72, 8.35], "O86": [10.26, 9.09, 3.71], "O87": [9.64, 2.06, 5.25], "O88": [2.6, 1.69, 5.06], "O91": [0.53, 10.82, 4.81], "O93": [1.09, 7.15, 0.24], "O97": [11.41, 7.27, 5.08], "O98": [12.11, 2.31, 11.15], "O99": [2.27, 7.27, 8.83], "O100": [10.28, 9.34, 6.43], "O101": [0.02, 2.58, 2.9], "O103": [2.83, 0.91, 10.22], "O107": [6.47, 5.94, 5.88], "Sn108": [4.43, 4.61, 1.12]}}, {"charge": "−2", "unpaired_electrons": 0, "carriers": "on or beside the defect", "lowest_of_the_charges_tried_at_fermi_levels": "above 3.71 eV", "formation_energy_in_r2scan_ev": 11.96, "correction_included_in_hse06_ev": 0.46, "bonds_of_the_added_Sn": "O at 2.00, O at 2.05, O at 2.09, Hf at 3.10 Å", "unpaired_electrons_tried_in_either_method": [0, 2], "starts": {"HSE06": 1, "r²SCAN": 41}, "largest_force_ev_per_angstrom": 0.037, "relaxed_positions_of_atoms_that_moved_over_0.15_angstrom": {"Hf3": [3.2, 8.41, 7.34], "Hf4": [4.33, 5.56, 6.0], "Hf5": [1.0, 1.85, 9.23], "Hf8": [4.25, 1.64, 3.74], "Hf11": [1.27, 5.57, 9.51], "Hf12": [7.51, 1.94, 4.51], "Hf13": [5.93, 3.25, 8.89], "Hf15": [10.07, 3.59, 4.09], "Hf17": [9.02, 4.28, 9.38], "Hf18": [6.54, 10.44, 2.43], "Hf20": [1.64, 3.4, 2.18], "Hf21": [1.39, 6.63, 2.12], "Hf22": [1.18, 5.23, 5.75], "Hf28": [3.89, 2.45, 6.57], "Hf29": [4.44, -0.04, 9.4], "Hf30": [0.9, 1.39, 5.95], "Hf35": [8.93, 1.74, 7.48], "O36": [9.82, 5.14, 2.73], "O39": [1.63, 8.29, 3.31], "O41": [3.09, 9.45, 1.28], "O42": [3.68, 9.2, 9.33], "O47": [7.06, 5.01, 8.79], "O50": [0.41, 3.26, 5.47], "O51": [7.71, 2.37, 8.99], "O53": [2.76, 4.19, 6.26], "O54": [11.03, 1.15, 7.46], "O56": [8.81, 3.65, 0.54], "O58": [4.55, 3.43, 4.64], "O60": [6.17, 1.49, 2.97], "O61": [10.55, 8.07, 8.63], "O63": [10.64, 7.49, 1.82], "O65": [4.34, 10.2, 7.28], "O67": [8.48, 6.22, 0.6], "O70": [14.1, 1.87, 2.13], "O71": [8.77, 2.62, 2.72], "O73": [9.42, 3.78, 7.47], "O74": [4.62, 10.54, 3.21], "O75": [1.37, 5.07, 3.57], "O77": [3.3, 5.6, 10.33], "O79": [-0.67, 5.44, -0.77], "O80": [2.17, 1.66, 7.51], "O81": [4.93, 4.08, 7.35], "O82": [10.22, 2.54, 9.59], "O83": [1.29, 4.87, 0.96], "O84": [5.28, 3.34, 10.67], "O85": [4.83, 1.65, 8.25], "O86": [10.26, 9.1, 3.68], "O87": [9.48, 2.04, 5.28], "O88": [2.71, 1.5, 5.07], "O89": [3.38, 6.98, 1.93], "O90": [2.59, 6.68, 6.06], "O91": [0.52, 10.84, 4.85], "O93": [1.25, 7.3, 0.22], "O97": [11.37, 7.26, 5.04], "O98": [12.09, 2.36, 11.15], "O99": [2.3, 7.21, 8.76], "O100": [10.31, 9.36, 6.42], "O101": [-0.06, 2.64, 2.84], "O103": [2.86, 0.96, 10.19], "O106": [0.63, -0.21, 9.96], "Sn108": [4.34, 4.53, 1.15]}}]}